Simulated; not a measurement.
{"formula": "Ba2Pd4BiSb3", "space_group": "P-4m2", "property": "optical response and colour of a metal", "method": {"name": "r²SCAN+rVV10", "program": "dft", "known_error": "In our tests on 21 metals, its reflectance near 633 nm missed the measured one by 4 percentage points in the median, but by 19 to 28 in copper, TiN and AuAl₂, and in an earlier test by 38 in VN."}, "notes": ["The spectrum is that of independent particles, without local fields or spin–orbit coupling. The free electrons' damping isn't calculated, but taken as 0.1 eV. The transitions between bands are smeared by 0.1 eV, and their lifetimes, which would smooth peaks and dips, are left out.", "A reflectance is a flat surface's at normal incidence, and the colour is that of its mirror reflection in daylight. They and ε are means over polarisations. The film is free-standing and has that mean ε, and the sunlight is AM1.5G. The sphere is far smaller than the wavelength, and a value for a range is a mean over photon energy. The dip is the lowest clear local minimum from 390 to 750 nm, and its place is only rough.", "The lowest plasmon is taken as the first energy at which ε₁ rises through zero with an ε₂ under 2, or under 5 if that zero is sharp. The strongest peak of energy loss can lie far higher. Over 8 eV ε₁ often grazes zero, so the plasmon can be many eV wide, and another zero could have counted. Its energy hasn't been tested against measurement."], "structure": {"cell": {"a": 4.776, "c": 10.785}, "sites": [["Ba", "2g", 0, 0.5, 0.2417], ["Pd", "1a", 0, 0, 0], ["Pd", "1b", 0.5, 0.5, 0], ["Pd", "2g", 0, 0.5, 0.6308], ["Bi", "1c", 0.5, 0.5, 0.5], ["Sb", "1d", 0, 0, 0.5], ["Sb", "2g", 0, 0.5, 0.8799]], "relaxed_in": "r²SCAN+rVV10", "starting_structure": "a calculated one from the Alexandria database"}, "values": {"unscreened_plasma_energy_of_free_electrons_eV": 3.72, "least_unscreened_plasma_energy_over_polarisations_eV": 1.71, "polarisation_of_plasmon_and_onset": "across c", "lowest_plasmon_eV": 11.93, "interband_onset_eV": null, "reflectance_percent": {"450 nm": 27, "550 nm": 41, "633 nm": 59, "650 nm": 60}, "permittivity_at_633_nm": {"ε1": -6.0, "ε2": 7.9}, "dip_in_reflectance": {"wavelength_nm": 480, "reflectance_percent": 22}, "interband_ε2": {"0.5 eV": 86, "0.75 eV": 37, "1 eV": 30, "1.25 eV": 21, "1.5 eV": 11, "2 eV": 7.1, "3 eV": 8.4, "5 eV": 7.9}, "plasmonic_quality_−ε1/ε2_at_633_nm": 0.76, "colour_CIELAB": {"L*": 71, "a*": 14, "b*": 21, "C*": 25}, "sunlight_absorbed_by_an_opaque_piece_percent": 42, "daylight_through_a_10_nm_film_percent": 57, "width_of_hyperbolic_range_eV": 0.0, "absorption_of_a_small_sphere_in_water_um2_per_um3": {"400 to 700 nm": 27, "700 to 1350 nm": 7.2}, "mean_interband_ε2_from_800_to_2500_nm": 31}, "ground_state": {"method": "r²SCAN+rVV10", "program": "dft", "energy_above_hull_meV_per_atom": 2, "magnetic_order": "none"}, "notes_on_the_results": {"notes": ["The free electrons' plasma energy is 3.72 eV (4.4 across c and 1.7 along c). The plasmon is given for light polarised across c, where the crystal conducts best. That polarisation's ε₁ first rises through zero at 2.45 eV, but with an ε₂ of 5.2 that is too damped to count as a plasmon. The lowest zero that is sharp, or has little loss, is the plasmon at 11.93 eV.", "Up to 8 eV, the mean ε₂ of the transitions between bands has a local peak of 8.8 at 3.2 eV. For light polarised across c, the ε₂ of the transitions between bands is already over 1 at 0.3 eV, the lowest energy that is looked at, so no onset is given. A clear window, in which it stays under 1 just above the plasmon, is looked for only where the plasmon lies under 5 eV.", "At 633 nm, depending on the polarisation, it reflects 60% across c and 57% along c, a contrast of 3 points.", "Between 0.5 and 5 eV, a small sphere of it in water absorbs with its most prominent peak at 2.22 eV, where its cross-section for each volume is 44 μm² per μm³ and ε is −1.7 + 4.3i for the polarisation that absorbs most. The sphere's plasmon needs ε₁ near −3.5 and a small ε₂.", "From 6.46 eV to 6.94 eV, ε₁ is negative for one polarisation and positive for another, and that is the widest of several such stretches. But to count as hyperbolic it has to be larger in size than ε₂ in both, and no such range is 0.05 eV wide. Within that stretch it comes nearest at 6.87 eV, where ε is −0.53 + 5.5i across c and 0.66 + 6.6i along c."]}, "run_times": {"this_property": ["r²SCAN+rVV10 single point with independent-particle optics (10 atoms, 256 k-points, 128-point k-mesh for the optics, 177 bands, k·p interpolation between the k-points): 2.4 min on 4 vCPUs (AMD EPYC)."]}}